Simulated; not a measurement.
{"material": "amorphous Ti₀.₉Al₀.₁O₁.₉₅ on GaN", "family": "amorphous insulators on GaN and silicon carbide", "design": {"channel": "GaN", "host": "Ti", "guest": "Al", "share": 0.1, "nitrogen": 0}, "what": "one cell of amorphous Ti₀.₉Al₀.₁O₁.₉₅", "formula": "Al4Ti32O70", "method": "Quenched from the melt with the learned potential PET-MAD, which also gave the vibrations, and relaxed with its cell in r²SCAN (our DFT code). The gap with vibrations is from one snapshot, so its difference from the gap at rest is noisy. A gap is at Γ. It passes over one filled level for every 20 anions, and up to as many empty ones that are spread over fewer than ten atoms. The number of empty levels that are passed over is 0 in r²SCAN, 0 in HSE06, and in dielectric-dependent PBE0 0 at rest and 4 in the snapshot. So those four gaps may not all end on the same level. With no empty level passed over in each, and the same filled ones, the gaps would be 3.37, 4.55, 5.06 and 4.52 eV. Our DFT code is version 0.2.0, and VASP is version 6.6.1, in our patched build r10. PET-MAD gives forces in two ways, as the gradient of its energy and by a quicker direct prediction, which needn't agree with it. This cell was quenched with the gradient, and the glasses in the method's own check against measurements with the direct forces. The optical permittivity is from r²SCAN in VASP.", "check_against_measurements": {"summary": "Barriers for holes were compared with 18 photoemission values from three groups, mostly of simple oxides on GaN. A change of insulator within one group's values was 0.63 eV off, against 1.03 eV for predicting no change, but among the metal oxides alone it was hardly better than predicting no change. Barriers for electrons failed the same check (1.6 eV off, no better than no change), and oxynitrides, the interface's own dipole and the other properties are unchecked.", "properties": {"barrier for holes": {"bar": "missed, with an error in a change of 0.63 eV, where 0.5 was allowed and predicting no change gives 1.03", "least_change_taken_as_resolved": "0.65 eV"}}, "failed": {"barrier for electrons": "an error in a change of 1.63 eV, against a bar of 0.50 and 1.60 for predicting no change"}}, "known_limit": "Against 12 measured cases on GaN and SiC, ten of this method's conduction edges were within about 0.8 eV, as often high as low. MgO's was about 3 eV too low, and that of an oxide of Al and Ti 1.5 eV too high. So a change in the barrier for electrons between insulators was no better than predicting none.", "caveats": ["By our own rule, a cell is partly crystallised if its cations' strongest Bragg peak is over half a perfect crystal's. Glassy ones have 0.15 to 0.4 of it, and some lie between.", "The hybrid's gaps of these glasses can miss those of real films by about 2 eV either way. Silica's is 9.9 eV against a measured 8.9 (Afanas'ev and Stesmans, 2000), and MgO's barriers on GaN are 2.3 eV for holes and 0.1 for electrons, against a measured 1.2 and 2.8 (Supardan and colleagues, 2019)."], "quench_ps": 14.4, "partly_crystallised": false, "density_g_cm3": 3.387, "optical_permittivity_zz": 4.472, "gap_ev": {"r2scan": 3.368, "hse06": 4.549, "dielectric_dependent_pbe0": 5.063, "dielectric_dependent_pbe0_with_vibrations": 4.766}, "cations": {"Al": {"anions_around": 4.25, "median_bond_angstrom": 1.775}, "Ti": {"anions_around": 5.375, "median_bond_angstrom": 1.922}}, "largest_force_left_ev_angstrom": 0.028, "structure_from_learned_potential": {"lattice_angstrom": [[11.059, 0.0, 0.0], [0.0, 11.059, 0.0], [0.0, 0.0, 11.059]], "sites_fractional": [["Ti", 0.5039, 0.9416, 0.8829], ["Ti", 0.1317, 0.1721, 0.5762], ["Al", 0.7326, 0.0081, 0.0476], ["O", 0.514, 0.2938, 0.699], ["O", 0.5657, 0.5979, 0.3938], ["Ti", 0.4971, 0.6403, 0.7645], ["O", 0.305, 0.7527, 0.4915], ["Ti", 0.0515, 0.4855, 0.0425], ["O", 0.165, 0.0996, 0.9708], ["O", 0.875, 0.9911, 0.7562], ["O", 0.0635, 0.578, 0.8703], ["O", 0.8536, 0.4001, 0.8362], ["O", 0.5957, 0.7554, 0.587], ["Ti", 0.4302, 0.1254, 0.6271], ["O", 0.5232, 0.0422, 0.7465], ["O", 0.5594, 0.3545, 0.9621], ["O", 0.1396, 0.3433, 0.1232], ["O", 0.0501, 0.8415, 0.8575], ["O", 0.9475, 0.1533, 0.9664], ["Ti", 0.0207, 0.0237, 0.0416], ["O", 0.0918, 0.3652, 0.9065], ["Ti", 0.8259, 0.2623, 0.9477], ["O", 0.7296, 0.1923, 0.836], ["O", 0.3582, 0.9963, 0.5458], ["O", 0.4172, 0.6081, 0.6147], ["Ti", 0.7774, 0.2757, 0.2142], ["Ti", 0.7785, 0.0796, 0.4737], ["Ti", 0.2426, 0.6672, 0.6315], ["O", 0.7945, 0.6427, 0.4989], ["Al", 0.5444, 0.4268, 0.103], ["Ti", 0.8254, 0.8402, 0.2283], ["O", 0.1574, 0.9002, 0.0607], ["O", 0.4107, 0.529, 0.8431], ["O", 0.7188, 0.1696, 0.3496], ["O", 0.509, 0.0677, 0.2837], ["O", 0.3794, 0.2848, 0.3346], ["Ti", 0.3041, 0.0286, 0.0751], ["O", 0.3167, 0.9479, 0.2261], ["O", 0.8473, 0.6724, 0.7764], ["Ti", 0.7431, 0.8145, 0.5206], ["Ti", 0.9586, 0.6571, 0.556], ["O", 0.8333, 0.3767, 0.0773], ["O", 0.9515, 0.5144, 0.6476], ["O", 0.4726, 0.9922, 0.053], ["Ti", 0.482, 0.7031, 0.4838], ["Ti", 0.9548, 0.6932, 0.8917], ["O", 0.991, 0.8028, 0.2428], ["Ti", 0.4602, 0.3694, 0.8402], ["O", 0.8765, 0.9313, 0.0674], ["O", 0.9249, 0.2423, 0.2585], ["Ti", 0.321, 0.906, 0.4207], ["O", 0.7443, 0.179, 0.6064], ["O", 0.6721, 0.9149, 0.1633], ["O", 0.3292, 0.2836, 0.89], ["O", 0.1672, 0.5749, 0.0979], ["Ti", 0.2347, 0.3032, 0.2743], ["Ti", 0.6909, 0.4972, 0.4345], ["O", 0.2065, 0.4588, 0.3234], ["O", 0.9047, 0.6171, 0.029], ["O", 0.655, 0.5406, 0.0976], ["O", 0.4639, 0.7557, 0.1601], ["O", 0.8993, 0.8268, 0.5799], ["O", 0.7278, 0.4287, 0.5992], ["Ti", 0.1102, 0.5817, 0.2795], ["O", 0.5315, 0.1633, 0.5104], ["Ti", 0.7892, 0.5079, 0.7354], ["Ti", 0.3437, 0.6501, 0.1303], ["O", 0.0867, 0.7407, 0.6403], ["O", 0.053, 0.0442, 0.2028], ["O", 0.2989, 0.1855, 0.1283], ["O", 0.5175, 0.7885, 0.8451], ["O", 0.0483, 0.6244, 0.429], ["Ti", 0.0034, 0.904, 0.6964], ["O", 0.3028, 0.718, 0.9846], ["Ti", 0.5333, 0.2192, 0.3342], ["Al", 0.016, 0.1372, 0.3284], ["O", 0.3262, 0.9574, 0.8966], ["Ti", 0.7229, 0.0551, 0.7479], ["O", 0.5923, 0.312, 0.2049], ["Ti", 0.14, 0.8675, 0.2383], ["O", 0.1931, 0.5092, 0.6721], ["O", 0.941, 0.0912, 0.4607], ["O", 0.2272, 0.7191, 0.2532], ["Ti", 0.0699, 0.4344, 0.7432], ["O", 0.7464, 0.163, 0.0823], ["O", 0.1451, 0.2082, 0.3919], ["Ti", 0.5076, 0.9111, 0.2132], ["O", 0.9829, 0.5096, 0.2068], ["O", 0.2867, 0.7555, 0.7561], ["O", 0.101, 0.0205, 0.6485], ["O", 0.5957, 0.3617, 0.4427], ["O", 0.0572, 0.2867, 0.66], ["O", 0.4811, 0.8451, 0.3773], ["O", 0.7771, 0.6933, 0.2369], ["Al", 0.6294, 0.2943, 0.5861], ["O", 0.7719, 0.445, 0.3001], ["O", 0.1581, 0.9295, 0.3903], ["Ti", 0.2278, 0.8257, 0.8989], ["O", 0.674, 0.9735, 0.9046], ["O", 0.7083, 0.9631, 0.5912], ["O", 0.2802, 0.2027, 0.6255], ["Ti", 0.2017, 0.2597, 0.9877], ["O", 0.7766, 0.9041, 0.3801], ["O", 0.6344, 0.5557, 0.7771], ["Ti", 0.8005, 0.5449, 0.1533], ["O", 0.4071, 0.5016, 0.13]]}, "structure_after_r2scan": {"lattice_angstrom": [[11.274, 0.128, 0.186], [0.128, 10.961, 0.099], [0.186, 0.099, 10.956]], "sites_fractional": [["Ti", 0.5004, 0.9404, 0.8847], ["Ti", 0.1603, 0.1685, 0.5807], ["Al", 0.732, 0.0104, 0.0466], ["O", 0.518, 0.2908, 0.701], ["O", 0.5765, 0.6104, 0.395], ["Ti", 0.5074, 0.6452, 0.7541], ["O", 0.3057, 0.7611, 0.4928], ["Ti", 0.0545, 0.486, 0.0382], ["O", 0.1657, 0.1008, 0.9734], ["O", 0.8787, 0.9867, 0.7568], ["O", 0.0646, 0.5734, 0.8645], ["O", 0.8524, 0.4028, 0.8338], ["O", 0.5869, 0.7563, 0.5941], ["Ti", 0.4303, 0.1322, 0.6309], ["O", 0.5126, 0.0395, 0.746], ["O", 0.5702, 0.3612, 0.9606], ["O", 0.1406, 0.3416, 0.1239], ["O", 0.0521, 0.8404, 0.8533], ["O", 0.9496, 0.1556, 0.9646], ["Ti", 0.0208, 0.0259, 0.0426], ["O", 0.097, 0.3603, 0.9019], ["Ti", 0.8252, 0.2633, 0.9461], ["O", 0.7371, 0.1915, 0.8361], ["O", 0.332, 0.0298, 0.5333], ["O", 0.418, 0.609, 0.6103], ["Ti", 0.778, 0.2757, 0.2168], ["Ti", 0.7674, 0.0683, 0.4706], ["Ti", 0.2481, 0.6671, 0.6315], ["O", 0.7935, 0.6363, 0.519], ["Al", 0.5505, 0.4348, 0.1015], ["Ti", 0.8201, 0.8413, 0.2302], ["O", 0.1555, 0.8967, 0.0625], ["O", 0.4222, 0.5321, 0.8378], ["O", 0.7121, 0.1663, 0.3471], ["O", 0.5051, 0.0742, 0.2753], ["O", 0.3744, 0.2821, 0.3382], ["Ti", 0.2984, 0.0238, 0.0776], ["O", 0.3085, 0.9469, 0.2334], ["O", 0.8574, 0.6736, 0.765], ["Ti", 0.7414, 0.8065, 0.5311], ["Ti", 0.9623, 0.6587, 0.5575], ["O", 0.8324, 0.3779, 0.0769], ["O", 0.9608, 0.5071, 0.6423], ["O", 0.4646, 0.9888, 0.0542], ["Ti", 0.482, 0.7114, 0.4828], ["Ti", 0.9577, 0.6926, 0.8827], ["O", 0.9827, 0.8129, 0.2476], ["Ti", 0.4673, 0.3708, 0.8439], ["O", 0.8748, 0.938, 0.0706], ["O", 0.922, 0.2416, 0.2636], ["Ti", 0.3108, 0.9182, 0.42], ["O", 0.7404, 0.1702, 0.6054], ["O", 0.6683, 0.9153, 0.163], ["O", 0.3412, 0.2868, 0.9045], ["O", 0.1669, 0.5719, 0.0923], ["Ti", 0.2335, 0.2928, 0.2749], ["Ti", 0.6922, 0.497, 0.4368], ["O", 0.198, 0.4484, 0.326], ["O", 0.9055, 0.6218, 0.025], ["O", 0.6581, 0.5485, 0.0951], ["O", 0.4575, 0.7574, 0.1695], ["O", 0.902, 0.828, 0.5722], ["O", 0.734, 0.4174, 0.5954], ["Ti", 0.1071, 0.5726, 0.2746], ["O", 0.5342, 0.1619, 0.5091], ["Ti", 0.7967, 0.5067, 0.7228], ["Ti", 0.344, 0.6534, 0.1336], ["O", 0.0885, 0.7379, 0.6359], ["O", 0.0548, 0.0466, 0.2036], ["O", 0.2938, 0.1788, 0.1345], ["O", 0.5168, 0.7866, 0.8461], ["O", 0.0387, 0.6267, 0.4198], ["Ti", 0.0068, 0.9013, 0.6879], ["O", 0.3071, 0.7188, 0.9851], ["Ti", 0.5303, 0.2226, 0.3338], ["Al", 0.0124, 0.134, 0.334], ["O", 0.3251, 0.956, 0.8972], ["Ti", 0.7305, 0.0514, 0.7506], ["O", 0.5937, 0.3189, 0.2071], ["Ti", 0.132, 0.8648, 0.2444], ["O", 0.2, 0.5055, 0.666], ["O", 0.923, 0.0702, 0.4499], ["O", 0.2173, 0.7132, 0.2522], ["Ti", 0.0786, 0.4286, 0.7359], ["O", 0.7466, 0.1649, 0.0833], ["O", 0.1427, 0.1971, 0.3963], ["Ti", 0.5063, 0.9145, 0.2153], ["O", 0.9821, 0.5069, 0.2011], ["O", 0.2833, 0.7585, 0.7541], ["O", 0.1042, 0.0208, 0.6468], ["O", 0.5923, 0.3679, 0.4456], ["O", 0.0672, 0.2811, 0.6509], ["O", 0.4761, 0.86, 0.3836], ["O", 0.7819, 0.6917, 0.2389], ["Al", 0.6315, 0.2905, 0.5848], ["O", 0.7721, 0.4447, 0.2996], ["O", 0.1488, 0.9232, 0.3974], ["Ti", 0.2272, 0.8266, 0.9006], ["O", 0.6686, 0.9752, 0.9066], ["O", 0.7075, 0.9533, 0.6049], ["O", 0.2902, 0.2209, 0.6512], ["Ti", 0.2046, 0.2606, 0.9885], ["O", 0.7586, 0.8951, 0.3859], ["O", 0.645, 0.5642, 0.7653], ["Ti", 0.8012, 0.5453, 0.1478], ["O", 0.4112, 0.5041, 0.1322]]}, "run_times": ["r²SCAN and HSE06 on the channel's crystal in our DFT code (4 atoms): 11 s on 16 vCPUs (Intel Xeon).", "melt and quench of the insulator on the channel with PET-MAD, 10 runs (289 atoms): 728 to 3,036 s each on 16 vCPUs (AMD EPYC, Intel Xeon).", "r²SCAN relaxation of the stack in our DFT code, 10 runs (379 atoms): 353 to 737 s each on 16 vCPUs (AMD EPYC, Intel Xeon).", "melt, quench and vibrations of the glass with PET-MAD, on its energy's gradient, 6 runs (106 atoms): 1,972 to 2,192 s each on 4 vCPUs (Intel Xeon).", "r²SCAN relaxation of the glass in our DFT code, 6 runs (106 atoms): 150 to 600 s each on 16 vCPUs (AMD EPYC).", "levels of the glass in our DFT code, once with HSE06 and twice with dielectric-dependent PBE0, 6 runs (106 atoms): 259 to 404 s each on 16 vCPUs (AMD EPYC)."]}